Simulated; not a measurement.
{"formula": "Na3BaSr2BiAs2", "space_group": "Amm2", "property": "effective masses", "method": {"name": "r²SCAN+rVV10 without spin–orbit coupling or phonons, as the bare bands' conductivity masses, averaged over each edge's carriers at 300 K", "program": "The DFT code and BoltzTraP2 26.3.1", "known_error": "Without spin–orbit coupling, masses in compounds of Tl, Pb, Bi, Po or At can be far off, and in our tests on two lead chalcogenides were about four times the measured ones or more."}, "notes": ["A carrier's mass is the harmonic mean over directions.", "The distance to the next band is the least at one k-point, among the states within 0.1 eV of the edge.", "A density-of-states mass gives the effective density of states at 300 K, and can lie under the conductivity mass where a band isn't parabolic.", "Spin–orbit coupling on its heavy atoms can change the masses markedly.", "The remaining notes are on the crystal's structure and ground state.", "Without spin–orbit coupling, the gap in r²SCAN+rVV10 of a compound of Pb, Bi or Po can be far wider than the real one, as it is in PbTe and Bi₂Te₃.", "With spin–orbit coupling a gap in r²SCAN+rVV10 is usually too narrow, so it needn't be nearer the real one than the gap without."], "structure": {"cell": {"a": 4.758, "b": 14.031, "c": 7.978}, "sites": [["Na", "2a", 0, 0, 0], ["Na", "4d", 0, 0.127, 0.3768], ["Ba", "2b", 0.5, 0, 0.6871], ["Sr", "4e", 0.5, 0.2152, 0.0389], ["Bi", "2b", 0.5, 0, 0.2458], ["As", "4d", 0, 0.1711, 0.7546]], "relaxed_in": "r²SCAN+rVV10", "starting_structure": "a calculated one from the Open Quantum Materials Database"}, "values": {"electron_mass_mₑ": 0.19, "electron_masses_by_direction_mₑ": {"along a": 0.14, "along c": 0.22, "along b": 0.24}, "electron_density_of_states_mass_mₑ": 0.17, "effective_density_of_conduction_states_at_300_K_per_cm3": 1.8e+18, "conduction_bottom_at": "Γ", "distance_to_the_next_conduction_band_eV": 0.19, "hole_mass_mₑ": 0.54, "hole_masses_by_direction_mₑ": {"along a": 0.21, "along c": 2.5, "along b": 2.7}, "hole_density_of_states_mass_mₑ": 0.9, "effective_density_of_valence_states_at_300_K_per_cm3": 2.1e+19, "valence_top_at": "Γ", "distance_to_the_next_valence_band_eV": 0.19}, "ground_state": {"method": "r²SCAN+rVV10", "program": "dft", "energy_above_hull_meV_per_atom": 24, "magnetic_order": "none"}, "run_times": {"this_property": ["r²SCAN+rVV10 single point with band energies (9 atoms, 45 k-points, bands at 44 k-points): 36 s on 4 vCPUs (Intel Xeon).", "r²SCAN+rVV10 single point with band energies, 5 runs (9 atoms, 45 k-points): from 14 s (bands at 118 k-points) to 23 s (bands at 320 k-points) on 16 vCPUs (Intel Xeon), summing to 93 s.", "BoltzTraP2, band interpolation and Boltzmann transport (9 atoms, 6 bands, 637 irreducible k-points): 14 s on 4 vCPUs (AMD EPYC).", "Together these used 28 vCPU-minutes."]}}